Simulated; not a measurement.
{"material": "amorphous Zr₀.₈La₀.₂O₁.₉ on 4H-SiC", "family": "amorphous insulators on GaN and silicon carbide", "design": {"channel": "4H-SiC", "host": "Zr", "guest": "La", "share": 0.2, "nitrogen": 0}, "what": "one cell of amorphous Zr₀.₈La₀.₂O₁.₉", "formula": "La6Zr24O57", "method": "Quenched from the melt with the learned potential PET-MAD, which also gave the vibrations, and relaxed with its cell in r²SCAN (our DFT code). The gap with vibrations is from one snapshot, so its difference from the gap at rest is noisy. A gap is at Γ. It passes over one filled level for every 20 anions, and up to as many empty ones that are spread over fewer than ten atoms. The optical permittivity is from r²SCAN in VASP.", "check_against_measurements": {"summary": "Barriers for holes were compared with 18 photoemission values from three groups, mostly of simple oxides on GaN. A change of insulator within one group's values was 0.63 eV off, against 1.03 eV for predicting no change, but among the metal oxides alone it was hardly better than predicting no change. Barriers for electrons failed the same check (1.6 eV off, no better than no change), and oxynitrides, the interface's own dipole and the other properties are unchecked.", "properties": {"barrier for holes": {"bar": "missed, with an error in a change of 0.63 eV, where 0.5 was allowed and predicting no change gives 1.03", "least_change_taken_as_resolved": "0.65 eV"}}, "failed": {"barrier for electrons": "an error in a change of 1.63 eV, against a bar of 0.50 and 1.60 for predicting no change"}}, "known_limit": "Against 12 measured cases on GaN and SiC, ten of this method's conduction edges were within about 0.8 eV, as often high as low. MgO's was about 3 eV too low, and that of an oxide of Al and Ti 1.5 eV too high. So a change in the barrier for electrons between insulators was no better than predicting none.", "caveats": ["By our own rule, a cell is partly crystallised if its cations' strongest Bragg peak is over half a perfect crystal's. Glassy ones have 0.15 to 0.4 of it, and some lie between.", "The hybrid's gaps of these glasses can miss those of real films by about 2 eV either way. Silica's is 9.9 eV against a measured 8.9 (Afanas'ev and Stesmans, 2000), and MgO's barriers on GaN are 2.3 eV for holes and 0.1 for electrons, against a measured 1.2 and 2.8 (Supardan and colleagues, 2019)."], "quench_ps": 14.1, "partly_crystallised": true, "density_g_cm3": 5.474, "optical_permittivity_zz": 4.323, "gap_ev": {"r2scan": 4.366, "hse06": 5.433, "dielectric_dependent_pbe0": 6.022, "dielectric_dependent_pbe0_with_vibrations": 5.67}, "cations": {"La": {"anions_around": 7.667, "median_bond_angstrom": 2.516}, "Zr": {"anions_around": 6.417, "median_bond_angstrom": 2.135}}, "largest_force_left_ev_angstrom": 0.029, "structure_from_learned_potential": {"lattice_angstrom": [[10.588, 0.0, 0.0], [0.0, 10.588, 0.0], [0.0, 0.0, 10.588]], "sites_fractional": [["O", 0.2086, 0.6614, 0.1661], ["O", 0.2103, 0.4985, 0.6828], ["Zr", 0.3013, 0.9994, 0.3688], ["La", 0.6519, 0.1575, 0.9179], ["O", 0.5979, 0.4062, 0.5074], ["Zr", 0.0717, 0.884, 0.1737], ["Zr", 0.9355, 0.4023, 0.8848], ["O", 0.3698, 0.5469, 0.894], ["O", 0.4729, 0.5881, 0.1777], ["O", 0.1328, 0.0046, 0.53], ["O", 0.4678, 0.2348, 0.7867], ["O", 0.9987, 0.7536, 0.0622], ["O", 0.0425, 0.2426, 0.9077], ["O", 0.7544, 0.3625, 0.8968], ["O", 0.2776, 0.7867, 0.9169], ["La", 0.7346, 0.5475, 0.6224], ["O", 0.4802, 0.3347, 0.307], ["O", 0.9493, 0.2084, 0.3153], ["Zr", 0.5793, 0.806, 0.8167], ["Zr", 0.0342, 0.5638, 0.1062], ["Zr", 0.2875, 0.688, 0.3456], ["La", 0.9154, 0.7613, 0.8552], ["O", 0.9394, 0.5104, 0.7282], ["Zr", 0.3607, 0.6606, 0.0397], ["O", 0.2337, 0.9833, 0.1508], ["O", 0.27, 0.3184, 0.1901], ["O", 0.7158, 0.7493, 0.1625], ["O", 0.6702, 0.6556, 0.434], ["Zr", 0.2995, 0.993, 0.9469], ["Zr", 0.4292, 0.2118, 0.1415], ["O", 0.9491, 0.9235, 0.6918], ["Zr", 0.8558, 0.3816, 0.308], ["O", 0.0638, 0.2335, 0.6612], ["O", 0.9554, 0.0269, 0.1576], ["Zr", 0.5337, 0.5182, 0.351], ["Zr", 0.415, 0.0949, 0.6762], ["Zr", 0.0386, 0.0865, 0.7879], ["O", 0.6695, 0.909, 0.3551], ["Zr", 0.8196, 0.0498, 0.2941], ["O", 0.4217, 0.8427, 0.2891], ["O", 0.1136, 0.75, 0.7056], ["O", 0.293, 0.1834, 0.9975], ["O", 0.4445, 0.6668, 0.4548], ["Zr", 0.5443, 0.8238, 0.4824], ["Zr", 0.5697, 0.2266, 0.4451], ["O", 0.1558, 0.6611, 0.4844], ["O", 0.457, 0.1, 0.3066], ["O", 0.5556, 0.3072, 0.0495], ["O", 0.944, 0.5776, 0.2826], ["O", 0.8404, 0.1347, 0.7773], ["La", 0.2682, 0.338, 0.8339], ["O", 0.8701, 0.0642, 0.4953], ["Zr", 0.05, 0.8253, 0.5317], ["Zr", 0.0498, 0.5159, 0.5643], ["O", 0.5195, 0.7728, 0.0058], ["O", 0.6079, 0.1046, 0.5963], ["O", 0.8788, 0.4277, 0.491], ["O", 0.7191, 0.2207, 0.3312], ["O", 0.9524, 0.3815, 0.1332], ["O", 0.1132, 0.3675, 0.4534], ["O", 0.931, 0.8625, 0.3347], ["Zr", 0.2851, 0.3246, 0.3797], ["O", 0.7304, 0.9209, 0.8472], ["O", 0.7036, 0.4839, 0.2492], ["O", 0.9122, 0.685, 0.5361], ["O", 0.1189, 0.4808, 0.9586], ["Zr", 0.8115, 0.7114, 0.3189], ["La", 0.6621, 0.5255, 0.0289], ["La", 0.0936, 0.2009, 0.1234], ["O", 0.4447, 0.729, 0.6936], ["O", 0.1858, 0.1511, 0.3475], ["O", 0.0948, 0.9822, 0.9409], ["O", 0.8822, 0.5653, 0.9831], ["O", 0.4626, 0.9695, 0.816], ["O", 0.471, 0.0292, 0.057], ["O", 0.2444, 0.0865, 0.7733], ["Zr", 0.7744, 0.0071, 0.6546], ["Zr", 0.0422, 0.1696, 0.487], ["O", 0.3216, 0.5045, 0.3682], ["Zr", 0.5789, 0.8969, 0.1658], ["O", 0.6661, 0.8403, 0.6273], ["Zr", 0.2789, 0.6675, 0.7522], ["O", 0.3998, 0.9452, 0.527], ["O", 0.6992, 0.6537, 0.825], ["O", 0.7031, 0.0367, 0.139], ["O", 0.1709, 0.8502, 0.3494], ["O", 0.3753, 0.2175, 0.5216]]}, "structure_after_r2scan": {"lattice_angstrom": [[10.752, -0.073, -0.036], [-0.073, 10.397, -0.22], [-0.036, -0.22, 10.683]], "sites_fractional": [["O", 0.2104, 0.6408, 0.1809], ["O", 0.2131, 0.5022, 0.6969], ["Zr", 0.3103, 0.9931, 0.3363], ["La", 0.6604, 0.1712, 0.924], ["O", 0.609, 0.412, 0.5037], ["Zr", 0.0626, 0.8752, 0.1989], ["Zr", 0.9395, 0.3903, 0.8643], ["O", 0.365, 0.5523, 0.9132], ["O", 0.4824, 0.5761, 0.1739], ["O", 0.086, 0.0248, 0.5815], ["O", 0.4859, 0.2126, 0.7841], ["O", 0.0132, 0.7477, 0.0689], ["O", 0.0448, 0.2346, 0.9082], ["O", 0.7569, 0.3692, 0.8855], ["O", 0.2743, 0.7878, 0.9376], ["La", 0.7404, 0.5667, 0.6214], ["O", 0.4839, 0.3284, 0.3091], ["O", 0.9549, 0.2051, 0.3174], ["Zr", 0.5775, 0.8053, 0.8144], ["Zr", 0.0359, 0.5518, 0.1067], ["Zr", 0.2815, 0.682, 0.3587], ["La", 0.9455, 0.7473, 0.8585], ["O", 0.9413, 0.5288, 0.7352], ["Zr", 0.3648, 0.675, 0.0641], ["O", 0.2131, 0.9866, 0.1582], ["O", 0.2676, 0.2956, 0.2086], ["O", 0.7177, 0.7515, 0.1519], ["O", 0.6746, 0.6647, 0.4318], ["Zr", 0.2928, 0.9936, 0.9272], ["Zr", 0.4296, 0.2135, 0.1369], ["O", 0.9249, 0.9063, 0.7007], ["Zr", 0.858, 0.3831, 0.3073], ["O", 0.0395, 0.278, 0.6713], ["O", 0.9514, 0.0147, 0.1553], ["Zr", 0.5375, 0.523, 0.3476], ["Zr", 0.4125, 0.087, 0.6659], ["Zr", 0.0397, 0.0847, 0.7715], ["O", 0.6651, 0.9124, 0.3415], ["Zr", 0.8201, 0.0511, 0.2926], ["O", 0.4002, 0.8287, 0.2346], ["O", 0.1276, 0.761, 0.7124], ["O", 0.2905, 0.1845, 0.9984], ["O", 0.4543, 0.6917, 0.4309], ["Zr", 0.5592, 0.8454, 0.4804], ["Zr", 0.5776, 0.2286, 0.4426], ["O", 0.1567, 0.6536, 0.4937], ["O", 0.4694, 0.0877, 0.2904], ["O", 0.5456, 0.3197, 0.0487], ["O", 0.945, 0.5826, 0.2803], ["O", 0.8477, 0.1414, 0.7717], ["La", 0.2715, 0.3398, 0.8422], ["O", 0.8538, 0.0799, 0.4975], ["Zr", 0.0509, 0.8231, 0.5485], ["Zr", 0.0541, 0.5106, 0.5771], ["O", 0.5273, 0.7713, 0.0003], ["O", 0.5976, 0.0698, 0.5676], ["O", 0.8892, 0.422, 0.4908], ["O", 0.7238, 0.2274, 0.326], ["O", 0.9568, 0.3728, 0.1416], ["O", 0.1234, 0.3698, 0.4571], ["O", 0.9215, 0.8657, 0.3406], ["Zr", 0.291, 0.3172, 0.3929], ["O", 0.6792, 0.9665, 0.8296], ["O", 0.712, 0.4953, 0.2491], ["O", 0.9219, 0.6816, 0.5457], ["O", 0.1141, 0.4709, 0.9529], ["Zr", 0.8037, 0.7072, 0.3058], ["La", 0.6658, 0.5384, 0.0236], ["La", 0.0897, 0.1897, 0.1179], ["O", 0.4571, 0.6929, 0.7035], ["O", 0.1902, 0.1344, 0.3871], ["O", 0.0979, 0.9781, 0.9121], ["O", 0.8902, 0.5554, 0.9837], ["O", 0.4189, 0.9368, 0.7887], ["O", 0.4663, 0.0295, 0.0418], ["O", 0.2454, 0.1098, 0.7633], ["Zr", 0.7698, 0.009, 0.6562], ["Zr", 0.0294, 0.1879, 0.4969], ["O", 0.3367, 0.502, 0.3849], ["Zr", 0.5745, 0.9058, 0.1537], ["O", 0.6676, 0.8265, 0.6284], ["Zr", 0.2899, 0.6679, 0.77], ["O", 0.3886, 0.9365, 0.5024], ["O", 0.7138, 0.6716, 0.8296], ["O", 0.7029, 0.0433, 0.135], ["O", 0.1667, 0.8528, 0.3695], ["O", 0.3949, 0.2242, 0.5253]]}, "run_times": ["r²SCAN and HSE06 on the channel's crystal in our DFT code (8 atoms): 8 s on 16 vCPUs (Intel Xeon).", "melt, quench and vibrations of the glass with PET-MAD, 6 runs (87 atoms): 1,608 to 2,473 s each on 4 vCPUs (AMD EPYC).", "r²SCAN relaxation of the glass in our DFT code, 6 runs (87 atoms): 138 to 310 s each on 16 vCPUs (AMD EPYC, Intel Xeon).", "levels of the glass in our DFT code, once with HSE06 and twice with dielectric-dependent PBE0, 6 runs (87 atoms): 218 to 367 s each on 16 vCPUs (AMD EPYC, Intel Xeon).", "melt and quench of the insulator on the channel with PET-MAD, 10 runs (267 atoms): 582 to 2,076 s each on 16 vCPUs (AMD EPYC, Intel Xeon).", "r²SCAN relaxation of the stack in our DFT code, 10 runs (363 atoms): 183 to 547 s each on 16 vCPUs (Intel Xeon)."]}